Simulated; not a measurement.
{"formula": "La2MgSiO6", "space_group": "R-3", "property": "effective masses", "method": {"name": "r²SCAN without spin–orbit coupling or phonons, as the bare bands' conductivity masses, averaged over each edge's carriers at 300 K", "program": "The DFT code and BoltzTraP2 26.3.1", "known_error": "In our tests against HSE06 with spin–orbit coupling, r²SCAN's mean masses were 8% off for the electrons of 12 semiconductors and 13% off for the holes of nine, which were mostly too light."}, "notes": ["A carrier's mass is the harmonic mean over directions.", "The distance to the next band is the least at one k-point, among the states within 0.1 eV of the edge.", "Coordinates of k are in the reciprocal axes of the conventional cell.", "The remaining notes are on the crystal's structure and ground state.", "The gap in r²SCAN is typically 20 to 30% too narrow, by our tests."], "structure": {"cell": {"a": 5.399, "c": 13.144}, "sites": [["La", "6c", 0, 0, 0.2502], ["Mg", "3a", 0, 0, 0], ["Si", "3b", 0, 0, 0.5], ["O", "18f", 0.0219, 0.4745, 0.2452]], "relaxed_in": "r²SCAN", "starting_structure": "a calculated one from the Alexandria database"}, "values": {"electron_mass_mₑ": 0.95, "electron_masses_by_direction_mₑ": {"in the ab plane": 0.97, "along c": 0.93}, "electron_density_of_states_mass_mₑ": 1.5, "effective_density_of_conduction_states_at_300_K_per_cm3": 4.5e+19, "conduction_bottom_at": "Γ", "distance_to_the_next_conduction_band_eV": 0.0, "hole_mass_mₑ": 2.0, "hole_masses_by_direction_mₑ": {"in the ab plane": 2.1, "along c": 1.8}, "hole_density_of_states_mass_mₑ": 5.2, "effective_density_of_valence_states_at_300_K_per_cm3": 3e+20, "valence_top_at": "zone-boundary point k = (0, 0.5, 1)", "distance_to_the_next_valence_band_eV": 0.24}, "ground_state": {"method": "r²SCAN", "program": "dft", "energy_above_hull_meV_per_atom": 38, "magnetic_order": "none"}, "notes_on_the_results": {"notes": ["Two bands meet at the conduction bottom, to within 5 meV."]}, "run_times": {"this_property": ["r²SCAN single point with band energies (10 atoms, 98 k-points, bands at 90 k-points): 7 s on 4 vCPUs (AMD EPYC).", "r²SCAN single point with band energies, 4 runs (10 atoms, 98 k-points): from 6 s to 8 s (both of those: bands at 320 k-points) on 16 vCPUs (AMD EPYC), summing to 29 s.", "BoltzTraP2, band interpolation and Boltzmann transport (10 atoms, 8 bands, 617 irreducible k-points): 15 s on 4 vCPUs (AMD EPYC).", "Together these used 9.2 vCPU-minutes."]}}